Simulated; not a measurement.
{"formula": "Zr6C3N2", "space_group": "C2/m", "property": "shifts of the vibrations at Γ with pressure", "method": {"name": "harmonic modes at Γ, from force constants by perturbation theory in r²SCAN, in cells with 2% less and more volume, with the shape and atoms relaxed", "program": "The DFT code, with our own scripts for the modes and their slopes", "known_error": "In our only test on a metal, Sb, the slope was nearly twice the measured one, while in 14 insulators without moments, half of 62 measured slopes, all under 10 cm⁻¹ per GPa, were met within 0.4."}, "notes": ["A Grüneisen parameter is −d ln ν/d ln V, and a slope is that times the frequency over the bulk modulus, both at zero pressure and 0 K.", "In our tests on 20 non-magnetic metals in r²SCAN, 1.5 times the k-points along each axis changed the highest line's Grüneisen parameter by 3% or less in 18, and by 10 and 14% in the other two.", "In our tests, two codes' Grüneisen parameters differed by up to 0.15 for lines above 170 cm⁻¹, and mostly by up to 0.4 for those from 90 to 150, and none under 90 was compared.", "The cell's angles change too, so the axes' changes needn't add up to the volume's.", "The k-points can move a metal's low modes far: in our tests a denser mesh raised one by half in one metal, and made a large imaginary one real in another."], "caution": "Some of these results are doubtful; see the notes after them.", "structure": {"cell": {"a": 5.738, "b": 9.908, "c": 5.7, "beta": 109.64}, "sites": [["Zr", "4i", 0.2384, 0, 0.7628], ["Zr", "8j", 0.24, 0.1748, 0.2466], ["C", "2a", 0, 0, 0], ["C", "4g", 0, 0.3325, 0], ["N", "4h", 0, 0.167, 0.5]], "relaxed_in": "r²SCAN", "starting_structure": "a guess, made by putting other elements into another crystal's structure, and relaxing or resizing it with learned potentials"}, "values": {"highest_mode_slope_cm-1_per_GPa": 2.4, "highest_mode_gruneisen_parameter": 0.76, "least_gruneisen_parameter_of_modes_from_50_cm-1": 0.76, "modes": [{"frequency_cm-1": 179, "symmetry": "Ag", "allowed_in": "Raman", "gruneisen_parameter": 1.99, "slope_cm-1_per_GPa": 1.7, "kinetic_energy_and_motion": "Zr 100%"}, {"frequency_cm-1": 181, "symmetry": "Bg", "allowed_in": "Raman", "gruneisen_parameter": 1.82, "slope_cm-1_per_GPa": 1.6, "kinetic_energy_and_motion": "Zr 100%"}, {"frequency_cm-1": 193, "symmetry": "Bu", "allowed_in": "infrared", "gruneisen_parameter": 1.84, "slope_cm-1_per_GPa": 1.7, "kinetic_energy_and_motion": "Zr 100%"}, {"frequency_cm-1": 202, "symmetry": "Au", "allowed_in": "infrared", "gruneisen_parameter": 1.75, "slope_cm-1_per_GPa": 1.7, "kinetic_energy_and_motion": "Zr 100%"}, {"frequency_cm-1": 203, "symmetry": "Bg", "allowed_in": "Raman", "gruneisen_parameter": 0.89, "slope_cm-1_per_GPa": 0.9, "kinetic_energy_and_motion": "Zr 99%"}, {"frequency_cm-1": 211, "symmetry": "Ag", "allowed_in": "Raman", "gruneisen_parameter": 1.28, "slope_cm-1_per_GPa": 1.3, "kinetic_energy_and_motion": "Zr 100%"}, {"frequency_cm-1": 212, "symmetry": "Bu", "allowed_in": "infrared", "gruneisen_parameter": 1.35, "slope_cm-1_per_GPa": 1.4, "kinetic_energy_and_motion": "Zr 99%"}, {"frequency_cm-1": 222, "symmetry": "Bu", "allowed_in": "infrared", "gruneisen_parameter": 1.14, "slope_cm-1_per_GPa": 1.2, "kinetic_energy_and_motion": "Zr 98%"}, {"frequency_cm-1": 222, "symmetry": "Bg", "allowed_in": "Raman", "gruneisen_parameter": 1.53, "slope_cm-1_per_GPa": 1.7, "kinetic_energy_and_motion": "Zr 99%"}, {"frequency_cm-1": 226, "symmetry": "Ag", "allowed_in": "Raman", "gruneisen_parameter": 1.37, "slope_cm-1_per_GPa": 1.5, "kinetic_energy_and_motion": "Zr 99%"}, {"frequency_cm-1": 249, "symmetry": "Bg", "allowed_in": "Raman", "gruneisen_parameter": 1.28, "slope_cm-1_per_GPa": 1.6, "kinetic_energy_and_motion": "Zr 100%"}, {"frequency_cm-1": 256, "symmetry": "Ag", "allowed_in": "Raman", "gruneisen_parameter": 1.18, "slope_cm-1_per_GPa": 1.5, "kinetic_energy_and_motion": "Zr 100%"}, {"frequency_cm-1": 265, "symmetry": "Au", "allowed_in": "infrared", "gruneisen_parameter": 1.28, "slope_cm-1_per_GPa": 1.7, "kinetic_energy_and_motion": "Zr 100%"}, {"frequency_cm-1": 279, "symmetry": "Au", "allowed_in": "infrared", "gruneisen_parameter": 1.25, "slope_cm-1_per_GPa": 1.7, "kinetic_energy_and_motion": "Zr 99%"}, {"frequency_cm-1": 291, "symmetry": "Ag", "allowed_in": "Raman", "gruneisen_parameter": 1.36, "slope_cm-1_per_GPa": 1.9, "kinetic_energy_and_motion": "Zr 100%"}, {"frequency_cm-1": 439, "symmetry": "Au", "allowed_in": "infrared", "gruneisen_parameter": 1.96, "slope_cm-1_per_GPa": 4.2, "kinetic_energy_and_motion": "N 91%; stretches Zr–N"}, {"frequency_cm-1": 444, "symmetry": "Bg", "allowed_in": "Raman", "gruneisen_parameter": 1.76, "slope_cm-1_per_GPa": 3.8, "kinetic_energy_and_motion": "N 89%; stretches Zr–N"}, {"frequency_cm-1": 446, "symmetry": "Ag", "allowed_in": "Raman", "gruneisen_parameter": 1.82, "slope_cm-1_per_GPa": 4.0, "kinetic_energy_and_motion": "N 97%; stretches Zr–N"}, {"frequency_cm-1": 449, "symmetry": "Bu", "allowed_in": "infrared", "gruneisen_parameter": 1.89, "slope_cm-1_per_GPa": 4.2, "kinetic_energy_and_motion": "N 87%; stretches Zr–N"}, {"frequency_cm-1": 489, "symmetry": "Bu", "allowed_in": "infrared", "gruneisen_parameter": 1.71, "slope_cm-1_per_GPa": 4.1, "kinetic_energy_and_motion": "N 49%, C 44%; stretches Zr–N and Zr–C"}, {"frequency_cm-1": 491, "symmetry": "Bg", "allowed_in": "Raman", "gruneisen_parameter": 1.55, "slope_cm-1_per_GPa": 3.7, "kinetic_energy_and_motion": "N 75%, C 25%; stretches Zr–N"}, {"frequency_cm-1": 503, "symmetry": "Bu", "allowed_in": "infrared", "gruneisen_parameter": 1.58, "slope_cm-1_per_GPa": 3.9, "kinetic_energy_and_motion": "C 70%, N 27%; stretches Zr–C"}, {"frequency_cm-1": 513, "symmetry": "Bg", "allowed_in": "Raman", "gruneisen_parameter": 1.43, "slope_cm-1_per_GPa": 3.6, "kinetic_energy_and_motion": "C 70%, N 29%; stretches Zr–C"}, {"frequency_cm-1": 556, "symmetry": "Au", "allowed_in": "infrared", "gruneisen_parameter": 1.15, "slope_cm-1_per_GPa": 3.1, "kinetic_energy_and_motion": "C 93%; stretches Zr–C"}, {"frequency_cm-1": 561, "symmetry": "Bu", "allowed_in": "infrared", "gruneisen_parameter": 1.47, "slope_cm-1_per_GPa": 4.0, "kinetic_energy_and_motion": "C 78%, N 22%; stretches Zr–C"}, {"frequency_cm-1": 575, "symmetry": "Au", "allowed_in": "infrared", "gruneisen_parameter": 1.39, "slope_cm-1_per_GPa": 3.9, "kinetic_energy_and_motion": "C 98%; stretches Zr–C"}, {"frequency_cm-1": 593, "symmetry": "Bu", "allowed_in": "infrared", "gruneisen_parameter": 1.04, "slope_cm-1_per_GPa": 3.0, "kinetic_energy_and_motion": "C 93%; stretches Zr–C"}, {"frequency_cm-1": 593, "symmetry": "Ag", "allowed_in": "Raman", "gruneisen_parameter": 1.01, "slope_cm-1_per_GPa": 2.9, "kinetic_energy_and_motion": "C 97%; stretches Zr–C"}, {"frequency_cm-1": 596, "symmetry": "Bg", "allowed_in": "Raman", "gruneisen_parameter": 1.14, "slope_cm-1_per_GPa": 3.3, "kinetic_energy_and_motion": "C 94%; stretches Zr–C"}, {"frequency_cm-1": 637, "symmetry": "Bu", "allowed_in": "infrared", "gruneisen_parameter": 0.76, "slope_cm-1_per_GPa": 2.4, "kinetic_energy_and_motion": "C 96%; stretches Zr–C"}], "bulk_modulus_GPa": 204, "percent_change_of_axes_for_1_percent_of_volume": {"a": 0.33, "b": 0.33, "c": 0.34}}, "ground_state": {"method": "r²SCAN", "program": "dft", "energy_above_hull_meV_per_atom": 0, "magnetic_order": "none"}, "notes_on_the_results": {"notes": ["If it's really a metal, free electrons largely hide the infrared lines.", "A separate calculation of its harmonic spectrum, by frozen waves, found no imaginary mode at its own wavevectors."]}, "run_times": {"this_property": ["r²SCAN relaxation in a fixed cell, 7 runs (11 atoms, 576 k-points): from 22 s (2 steps) to 49 s (4 steps) on 16 vCPUs (Intel Xeon), summing to 3.9 min.", "r²SCAN DFPT Γ-point phonons with their ground state, 3 runs (11 atoms, 576 k-points): 29 to 34 min each on 16 vCPUs (Intel Xeon), summing to 91 min.", "Together these used 25 vCPU-hours."]}}